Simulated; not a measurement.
{"subject": "A step of wet etching: the Si–Ge bond of Si(GeH₃)(OH)₂–GeH₃, attacked in water by F⁻, with 1 further water molecule", "context": "The cluster is a free molecule that stands for one site of SiGe, with no lattice to hold it. The etchant is met in ammonium fluoride and buffered HF. Clusters and etchants are crossed systematically, so this needn't be a workable etch, and one step's rate isn't a film's etch rate.", "cluster_smiles": "O[Si:1](O)([GeH3])[GeH3:2]", "etchant_smiles": "[F-:3]", "numbered_atoms": "1 is the centre, 2 leaves it, and 3 or an atom like it attacks. Protons on N, O, S and halogens are free to move, so the names are of the starting forms.", "total_charge": -1, "method": {"search": "A learned potential (OrbMol-v2), with a correction for the solvent that we fitted to DFT, searched at random for the complexes, intermediates and saddles, with protons passing directly or by way of the other molecules. It kept only paths on which the named etchant breaks the named bond, though a water may bind the centre too, and which leave the cluster's other bonds whole. So an attack by another of the molecules, on another bond or on a capping group may be faster. Most of that search ran on a quicker network that we taught to copy the potential, which then refined the lowest. All structures are closed shells, so no path by way of radicals, or of the solid's own electrons and holes, was searched.", "structures_and_vibrations": "B3LYP-D4 in PySCF, in a C-PCM continuum of water with SMD's radii (but at least 2 Å for metals), then converged the lowest candidates, followed each saddle downhill to both its ends by relaxations in short steps, and gave the vibrations, by differences of its forces. Its basis is def2-SVP on H to F, and def2-TZVP on heavier atoms without the main groups' f functions, with diffuse functions on N, chalcogens and halogens. Every structure, vibration and energy here is from DFT or beyond. ", "energies": "Final energies are single points by PySCF, in the def2-TZVPD basis with density fitting, in SMD's continuum of water at 25 °C, with SMD18's radii for Br and I and at least 2 Å for each metal. Elements past Kr have def2's scalar-relativistic core potentials, and there is no other relativity, no spin–orbit coupling and no counterpoise correction. The second continuum is C-PCM, with 1.2 times the van der Waals radii (1.32 Å for H, and at least 2.4 Å for metals) and no surface tensions. The values in a vacuum are on the same structures. There most ions with two or more negative charges don't bind their last electrons, which only the basis holds in. CCSD(T) is a composite estimate of its basis limit in a vacuum, with ωB97M-V's solvation energy added: Hartree–Fock in quadruple zeta, MP2's correlation extrapolated from triple and quadruple zeta (both by PySCF), and Psi4's DLPNO-CCSD(T) less its local MP2 in triple zeta, with its normal cut-offs, but for a tight one on pairs and looser ones on triples. The bases are jun-cc-pV(n+d)Z for H, B to F and Al to Cl, cc-pwCVnZ for the d block, and aug-cc-pwCVnZ less its highest diffuse shell for the heavier p block, with core potentials from Cu on. The d block's outer cores and the heavier p block's d shells are correlated, and other cores are frozen. On 14 small reactions of ours, the local approximation was 0.014 eV (0.6% of their mean size) from canonical CCSD(T) on average, and at most 0.04 eV (3%), and bound every complex a little too weakly.", "charges_and_bond_orders": "Charges, Wiberg's bond orders (both in intrinsic atomic orbitals) and frontier levels are ωB97M-V's in SMD. Atoms are numbered by their lines in that point's own structure, and angles are in degrees.", "free_energies": "A free energy adds to each method's energy the zero-point and thermal terms of a rigid rotor and harmonic oscillator, with Grimme's free-rotor entropy for soft modes, at 1 mol/L. Each state is the lowest arrangement that was found for it, with no symmetry number or entropy of conformers, so values are for one bond. Changes of conformer and of hydrogen bonds, the moves of protons away from an intermediate's centre or within the reactants' and products' complexes, and a metal's uptake of water are all taken to be fast.", "barriers_and_rates": "The barrier is the largest rise in free energy along the path, from the separate reactants, their complex, or any intermediate that is reached before that rise's top. B3LYP-D4, with estimated thermal terms, judges which minima off the path are so reached. But where such a minimum seemed deep enough to raise the barrier, and its way in lay within about 30 kJ/mol of that top, ωB97M-V at 25 °C settles it for all methods. Every method's barrier is along the path that is lowest by ωB97M-V, which needn't be its own lowest. Rates are Eyring's, with no tunnelling or recrossing. The continuum is that of pure water at 25 °C at every temperature, which is a rough stand-in for a hot or concentrated bath, and its own entropy is counted in the energy. Bringing molecules together costs a gas's entropy here, so a barrier from the separate reactants probably grows too fast with temperature, by roughly 15 kJ/mol in 100 K, and these rates give no reliable activation energy."}, "known_errors": "These calculations missed their check against measurements, in every method. On 31 measured rates of molecules in water, ωB97M-V's barriers are 13 kJ/mol (17%) off on average, which is over a hundredfold in rate. It orders 49 of 53 clearly different pairs of molecules' rates rightly, but its differences are about as far off as the measured ones are large. Against 19 etch rates of Si, Ge and their compounds, each taken as one site's barrier, it's 27 kJ/mol (30%) off, and orders only 16 of 21 clear pairs rightly, so it doesn't predict selectivities. Its 22 activation energies are 30 kJ/mol (51%) too low on average. No molecule tested an oxidation, fluoride's attack on Si, or any bond of Si or Ge but Si–O, and nothing tested HfO₂, ZrO₂, a low-k film or any III–V compound but AlN. For bonds of Ge, ωB97M-V rightly makes SiGe slower than Si in TMAH, but with a barrier 40 kJ/mol (46%) too high. That of Ge in H₂O₂ is 57 (83%) too high, which wrongly makes it slower than Si there, though it really etches far faster. The continuum alone hydrates a small ion too weakly, so with few waters the separate reactants lie too high, by tens of kJ/mol where there are none, and the levels above them are too low. The barrier can still be much higher, with so little water to carry a proton or hydrate the group that leaves. In our own tests, three new searches in place of the one, with an earlier and less thorough way of following them up, moved 102 barriers by 4 kJ/mol (6%) on average, 13 of them by over 10, and by at most 26. Converging and vibrating the structures again in a triple-zeta basis on every atom moved 21 smaller cases' barriers by 1.2 kJ/mol (1.4%) on average, and by at most 4. The forces leave out the grid's response. Adding it, on a finer grid, moved 34 structures' free energies by 0.3 kJ/mol on average (0.4% of a typical barrier), and by at most 3.", "separate_reactants": {"about": "The zero of every level is the cluster alone at 1 mol/L, and the etchant together with its waters at 1 mol/L, each in the continuum.", "cluster": {"centre": "Si2", "centre's_charge": 1.14, "centre's_neighbours": [{"atoms": "Si2–Ge5", "group": "GeH₃, which leaves", "length_ang": 2.399, "bond_order": 0.91, "charge": 0.15}, {"atoms": "Si2–O1", "group": "OH", "length_ang": 1.664, "bond_order": 0.75, "charge": -0.91, "hydrogen_bonds_accepted": 0, "angle_from_the_leaving_atom": 110}, {"atoms": "Si2–O3", "group": "OH", "length_ang": 1.664, "bond_order": 0.75, "charge": -0.91, "hydrogen_bonds_accepted": 0, "angle_from_the_leaving_atom": 110}, {"atoms": "Si2–Ge4", "group": "GeH₃", "length_ang": 2.386, "bond_order": 0.94, "charge": 0.19, "angle_from_the_leaving_atom": 115}], "highest_filled_eV": -9.09, "lowest_empty_eV": 0.843}, "etchant_with_its_waters": {"molecules": "F⁻ + H₂O", "highest_filled_eV": -10.599}}, "mechanism": "associative: the centre takes a new group, and the bond breaks afterwards", "lowest_path_found": [{"point": "the reactants' complex", "molecules": "Ge₂SiH₈O₂ + F⁻ + H₂O", "free_energy_at_25_C_kJ_per_mol": {"ωB97M-V": -12.8, "PBE0-D3(BJ)": -16.9, "r²SCAN-D4": -23.4, "LC-ωPBE-D3(BJ)": -9.1, "ωB97M-V in C-PCM": -19.0}, "energy_without_thermal_terms_by_ωB97M-V_kJ_per_mol": -63.3, "centre": "Si2", "centre's_charge": 1.15, "centre's_neighbours": [{"atoms": "Si2–Ge5", "group": "GeH₃, which leaves", "length_ang": 2.39, "bond_order": 0.94, "charge": 0.18}, {"atoms": "Si2–O1", "group": "OH", "length_ang": 1.66, "bond_order": 0.76, "charge": -0.94, "hydrogen_bonds_accepted": 0, "angle_from_the_leaving_atom": 107}, {"atoms": "Si2–O3", "group": "OH", "length_ang": 1.645, "bond_order": 0.8, "charge": -0.96, "hydrogen_bonds_accepted": 0, "angle_from_the_leaving_atom": 108}, {"atoms": "Si2–Ge4", "group": "GeH₃", "length_ang": 2.405, "bond_order": 0.88, "charge": 0.11, "angle_from_the_leaving_atom": 112}]}, {"point": "saddle 1", "what": "Between the two ends of its descents, Si2–F6 forms.", "unstable_mode_per_cm": "89i", "that_mode_mostly_changes": ["Si2–F6"], "free_energy_at_25_C_kJ_per_mol": {"ωB97M-V": 6.3, "PBE0-D3(BJ)": 13.2, "r²SCAN-D4": 4.7, "LC-ωPBE-D3(BJ)": 14.9, "ωB97M-V in C-PCM": 6.0}, "energy_without_thermal_terms_by_ωB97M-V_kJ_per_mol": -44.3, "centre": "Si2", "centre's_charge": 1.18, "centre's_neighbours": [{"atoms": "Si2–Ge5", "group": "GeH₃, which leaves", "length_ang": 2.391, "bond_order": 0.9, "charge": 0.15}, {"atoms": "Si2–O1", "group": "OH", "length_ang": 1.69, "bond_order": 0.69, "charge": -0.93, "hydrogen_bonds_accepted": 0, "angle_from_the_leaving_atom": 106}, {"atoms": "Si2–O3", "group": "OH", "length_ang": 1.674, "bond_order": 0.71, "charge": -0.93, "hydrogen_bonds_accepted": 0, "angle_from_the_leaving_atom": 114}, {"atoms": "Si2–Ge4", "group": "GeH₃", "length_ang": 2.386, "bond_order": 0.91, "charge": 0.17, "angle_from_the_leaving_atom": 117}, {"atoms": "Si2–F6", "group": "F", "length_ang": 2.405, "bond_order": 0.13, "charge": -0.73, "hydrogen_bonds_accepted": 1, "angle_from_the_leaving_atom": 77}]}, {"point": "intermediate 1", "what": "an adduct", "molecules": "Ge₂SiH₈O₂F⁻ + H₂O", "free_energy_at_25_C_kJ_per_mol": {"ωB97M-V": -20.5, "PBE0-D3(BJ)": -13.8, "r²SCAN-D4": -23.3, "LC-ωPBE-D3(BJ)": -5.3, "ωB97M-V in C-PCM": -27.0}, "energy_without_thermal_terms_by_ωB97M-V_kJ_per_mol": -68.7, "centre": "Si2", "centre's_charge": 1.35, "centre's_neighbours": [{"atoms": "Si2–Ge5", "group": "GeH₃, which leaves", "length_ang": 2.423, "bond_order": 0.83, "charge": 0.08}, {"atoms": "Si2–O1", "group": "OH", "length_ang": 1.692, "bond_order": 0.7, "charge": -0.92, "hydrogen_bonds_accepted": 0, "angle_from_the_leaving_atom": 121}, {"atoms": "Si2–O3", "group": "OH", "length_ang": 1.704, "bond_order": 0.66, "charge": -0.88, "hydrogen_bonds_accepted": 1, "angle_from_the_leaving_atom": 119}, {"atoms": "Si2–Ge4", "group": "GeH₃", "length_ang": 2.502, "bond_order": 0.73, "charge": -0.0, "angle_from_the_leaving_atom": 95}, {"atoms": "Si2–F6", "group": "F", "length_ang": 1.766, "bond_order": 0.43, "charge": -0.67, "hydrogen_bonds_accepted": 0, "angle_from_the_leaving_atom": 87}], "imaginary_modes_counted_as_real_per_cm": ["10i"]}, {"point": "saddle 2", "what": "Between the two ends of its descents, Si2–Ge5 breaks.", "unstable_mode_per_cm": "83i", "that_mode_mostly_changes": ["Si2–Ge5"], "free_energy_at_25_C_kJ_per_mol": {"ωB97M-V": -18.2, "PBE0-D3(BJ)": -10.8, "r²SCAN-D4": -20.7, "LC-ωPBE-D3(BJ)": 6.4, "ωB97M-V in C-PCM": -25.8}, "energy_without_thermal_terms_by_ωB97M-V_kJ_per_mol": -60.8, "centre": "Si2", "centre's_charge": 1.51, "centre's_neighbours": [{"atoms": "Si2–Ge5", "group": "GeH₃, which leaves", "length_ang": 3.061, "bond_order": 0.32, "charge": -0.3}, {"atoms": "Si2–O1", "group": "OH", "length_ang": 1.661, "bond_order": 0.74, "charge": -0.9, "hydrogen_bonds_accepted": 0, "angle_from_the_leaving_atom": 84}, {"atoms": "Si2–O3", "group": "OH", "length_ang": 1.67, "bond_order": 0.7, "charge": -0.88, "hydrogen_bonds_accepted": 1, "angle_from_the_leaving_atom": 84}, {"atoms": "Si2–Ge4", "group": "GeH₃", "length_ang": 2.377, "bond_order": 0.9, "charge": 0.14, "angle_from_the_leaving_atom": 82}, {"atoms": "Si2–F6", "group": "F", "length_ang": 1.663, "bond_order": 0.53, "charge": -0.63, "hydrogen_bonds_accepted": 0, "angle_from_the_leaving_atom": 178}]}, {"point": "intermediate 2", "what": "an intermediate with the bond broken and a new group on the centre", "molecules": "GeSiH₅O₂F + GeH₃⁻ + H₂O", "free_energy_at_25_C_kJ_per_mol": {"ωB97M-V": -37.2, "PBE0-D3(BJ)": -30.2, "r²SCAN-D4": -42.4, "LC-ωPBE-D3(BJ)": -8.7, "ωB97M-V in C-PCM": -44.5}, "energy_without_thermal_terms_by_ωB97M-V_kJ_per_mol": -80.3, "centre": "Si2", "centre's_charge": 1.63, "centre's_neighbours": [{"atoms": "Si2–Ge5", "group": "GeH₃, which leaves", "length_ang": 4.084, "bond_order": 0, "charge": -0.37}, {"atoms": "Si2–O1", "group": "OH", "length_ang": 1.632, "bond_order": 0.77, "charge": -0.94, "hydrogen_bonds_accepted": 0, "angle_from_the_leaving_atom": 95}, {"atoms": "Si2–O3", "group": "OH", "length_ang": 1.635, "bond_order": 0.77, "charge": -0.93, "hydrogen_bonds_accepted": 0, "angle_from_the_leaving_atom": 52}, {"atoms": "Si2–Ge4", "group": "GeH₃", "length_ang": 2.381, "bond_order": 0.89, "charge": 0.12, "angle_from_the_leaving_atom": 79}, {"atoms": "Si2–F6", "group": "F", "length_ang": 1.624, "bond_order": 0.61, "charge": -0.59, "hydrogen_bonds_accepted": 0, "angle_from_the_leaving_atom": 154}]}, {"point": "saddle 3", "what": "Between the two ends of its descents, H9 moves from O3 to Ge5.", "unstable_mode_per_cm": "1400i", "that_mode_mostly_changes": ["O3–H9", "Ge5–H9"], "free_energy_at_25_C_kJ_per_mol": {"ωB97M-V": -19.8, "PBE0-D3(BJ)": -18.3, "r²SCAN-D4": -36.6, "LC-ωPBE-D3(BJ)": 0.9, "ωB97M-V in C-PCM": -24.0}, "energy_without_thermal_terms_by_ωB97M-V_kJ_per_mol": -48.7, "centre": "Si2", "centre's_charge": 1.62, "centre's_neighbours": [{"atoms": "Si2–Ge5", "group": "GeH₄, which leaves", "length_ang": 4.098, "bond_order": 0, "charge": -0.07}, {"atoms": "Si2–O1", "group": "OH", "length_ang": 1.647, "bond_order": 0.73, "charge": -0.95, "hydrogen_bonds_accepted": 0, "angle_from_the_leaving_atom": 92}, {"atoms": "Si2–O3", "group": "O", "length_ang": 1.598, "bond_order": 0.92, "charge": -1.05, "hydrogen_bonds_accepted": 1, "angle_from_the_leaving_atom": 42}, {"atoms": "Si2–Ge4", "group": "GeH₃", "length_ang": 2.385, "bond_order": 0.86, "charge": 0.08, "angle_from_the_leaving_atom": 92}, {"atoms": "Si2–F6", "group": "F", "length_ang": 1.637, "bond_order": 0.59, "charge": -0.6, "hydrogen_bonds_accepted": 0, "angle_from_the_leaving_atom": 151}], "other_changing_bonds": [{"atoms": "O3–H9", "length_ang": 1.29, "bond_order": 0.34}, {"atoms": "Ge5–H9", "length_ang": 1.807, "bond_order": 0.59}]}, {"point": "the products' complex", "molecules": "GeSiH₄O₂F⁻ + GeH₄ + H₂O", "free_energy_at_25_C_kJ_per_mol": {"ωB97M-V": -97.1, "PBE0-D3(BJ)": -79.9, "r²SCAN-D4": -97.7, "LC-ωPBE-D3(BJ)": -81.9, "ωB97M-V in C-PCM": -88.7}, "energy_without_thermal_terms_by_ωB97M-V_kJ_per_mol": -136.2, "centre": "Si2", "centre's_charge": 1.6, "centre's_neighbours": [{"atoms": "Si2–Ge5", "group": "GeH₄, which leaves", "length_ang": 4.276, "bond_order": 0, "charge": 0.39}, {"atoms": "Si2–O1", "group": "OH", "length_ang": 1.668, "bond_order": 0.69, "charge": -0.93, "hydrogen_bonds_accepted": 0}, {"atoms": "Si2–O3", "group": "O", "length_ang": 1.571, "bond_order": 1.07, "charge": -1.14, "hydrogen_bonds_accepted": 1}, {"atoms": "Si2–Ge4", "group": "GeH₃", "length_ang": 2.391, "bond_order": 0.85, "charge": 0.06}, {"atoms": "Si2–F6", "group": "F", "length_ang": 1.646, "bond_order": 0.56, "charge": -0.61, "hydrogen_bonds_accepted": 0}]}], "barrier": {"at_25_C_kJ_per_mol": {"ωB97M-V": 19.1, "PBE0-D3(BJ)": 30.2, "r²SCAN-D4": 28.1, "LC-ωPBE-D3(BJ)": 23.9, "ωB97M-V in C-PCM": 24.9}, "range_over_the_methods_kJ_per_mol": 11.1, "that_range_as_percent_of_ωB97M-V's_barrier": 58, "by_ωB97M-V_it_runs": "from the reactants' complex to saddle 1", "its_parts_by_ωB97M-V_kJ_per_mol": {"energy_in_a_vacuum": 22.2, "the_continuum": -3.2, "zero_point_energy": -0.9, "thermal_enthalpy": -0.2, "minus_T_times_entropy": 1.2}, "the_same_rise_by_the_structures'_B3LYP-D4_kJ_per_mol": 34.3}, "rates": [{"celsius": 25, "barrier_by_ωB97M-V_kJ_per_mol": 19.1, "log10_of_the_rate_per_second_with_1_mol_per_L_of_etchant": {"ωB97M-V": 9.4, "PBE0-D3(BJ)": 7.5, "r²SCAN-D4": 7.9, "LC-ωPBE-D3(BJ)": 8.6, "ωB97M-V in C-PCM": 8.4}, "log10_of_the_dilute_rate_constant_from_the_separate_reactants_by_ωB97M-V_L_per_mol_s": "so high that the reactants' meeting would limit it"}, {"celsius": 80, "barrier_by_ωB97M-V_kJ_per_mol": 18.9, "log10_of_the_rate_per_second_with_1_mol_per_L_of_etchant": {"ωB97M-V": 10.1, "PBE0-D3(BJ)": 8.4, "r²SCAN-D4": 8.7, "LC-ωPBE-D3(BJ)": 9.4, "ωB97M-V in C-PCM": 9.2}}], "net_reaction": {"about": "That bond's reaction with the neutral reagent, between separate molecules in the continuum with no explicit water, each at 1 mol/L but for water, which is pure. Against eight measured equilibria, ωB97M-V's net reactions are 28 kJ/mol (109%) too favourable for the four in which HF replaces a borate's OH, and 6 (47%) off on average for the rest. Against the NBS tables (Wagman et al., J. Phys. Chem. Ref. Data 11, Suppl. 2, 1982), ωB97M-V in SMD hydrates a lone HF 14 kJ/mol (43%) too weakly, and a water 4 kJ/mol (16%) too strongly, which by itself makes the side with HF too high.", "smiles": "F + O[Si](O)([GeH3])[GeH3] >> O[Si](O)(F)[GeH3] + [GeH4]", "free_energy_at_25_C_kJ_per_mol": {"ωB97M-V": -146.1, "PBE0-D3(BJ)": -128.3, "r²SCAN-D4": -145.7, "LC-ωPBE-D3(BJ)": -135.7, "CCSD(T)": -141.7, "ωB97M-V in C-PCM": -146.4}, "energy_without_thermal_terms_by_ωB97M-V_kJ_per_mol": -138.9}, "starts_in_the_search": 10352, "series": ["Si–GeH₃, with OH or GeH₃ on the centre, in which what changes is the number of GeH₃ groups on the centre", "Si(GeH₃)–GeH₃, with H or OH on the centre, in which what changes is the number of OH groups on the centre", "Si(GeH₃)–GeH₃, with OH or F on the centre, in which what changes is the number of F groups on the centre", "M(OH)₂ with two M′H₃ groups, one of which leaves, in which what changes is the elements M and M′", "Si(GeH₃)(OH)₂–GeH₃ with each etchant"], "structures_ang": {"the separate cluster": ["O -1.335 -1.035 1.150", "Si -0.541 0.064 0.185", "O -1.574 1.255 -0.349", "Ge 1.015 1.164 1.622", "Ge 0.428 -1.064 -1.697", "H -1.884 -1.717 0.731", "H -2.167 1.060 -1.092", "H 0.290 1.842 2.804", "H 2.030 0.153 2.190", "H 1.793 2.245 0.845", "H 1.190 -0.071 -2.600", "H 1.421 -2.152 -1.238", "H -0.665 -1.744 -2.552"], "the reactants' complex": ["O -0.338 -1.599 -0.031", "Si -0.561 0.024 -0.303", "O 0.184 0.519 -1.683", "Ge 0.336 1.234 1.571", "Ge -2.912 0.372 -0.556", "F 2.606 -0.046 -1.669", "O 2.341 -1.984 -0.033", "H 0.620 -1.861 0.045", "H 2.734 -1.717 0.812", "H -0.374 0.859 2.894", "H 1.844 0.950 1.774", "H 0.185 2.764 1.399", "H -3.485 -0.424 -1.751", "H -3.678 -0.066 0.712", "H -3.224 1.865 -0.793", "H 1.194 0.332 -1.723", "H 2.527 -1.220 -0.666"], "saddle 1": ["O -2.219 0.019 -1.613", "Si -1.027 0.401 -0.477", "O -1.666 1.779 0.227", "Ge -1.057 -1.553 0.891", "Ge 0.975 0.804 -1.721", "F 0.559 0.985 1.234", "O 2.552 -0.469 1.922", "H -2.343 0.645 -2.344", "H -1.036 2.063 0.916", "H 0.309 -2.277 0.875", "H -2.111 -2.597 0.434", "H -1.375 -1.216 2.365", "H 1.547 2.218 -1.470", "H 2.087 -0.207 -1.359", "H 0.764 0.683 -3.256", "H 1.769 0.096 1.646", "H 2.268 -1.375 1.731"], "intermediate 1": ["O 0.098 -2.343 0.948", "Si 0.328 -0.683 0.716", "O -0.601 0.446 1.591", "Ge -1.434 -0.747 -1.059", "Ge 2.079 0.133 -0.746", "F 1.532 -0.666 2.008", "O -1.517 2.741 0.323", "H 0.696 -2.723 1.612", "H -0.172 0.735 2.412", "H -1.132 -1.761 -2.213", "H -1.653 0.590 -1.845", "H -2.892 -1.134 -0.635", "H 1.667 0.245 -2.238", "H 3.358 -0.750 -0.730", "H 2.563 1.554 -0.344", "H -1.720 2.438 -0.575", "H -1.200 1.925 0.776"], "saddle 2": ["O -2.008 -1.136 0.758", "Si -0.724 -0.082 0.724", "O 0.754 -0.672 1.232", "Ge -0.780 1.830 -0.687", "Ge -0.029 -1.489 -1.904", "F -1.083 0.634 2.181", "O 2.378 0.753 2.993", "H -2.065 -1.721 -0.012", "H 2.430 1.645 2.620", "H -1.817 1.626 -1.811", "H 0.598 2.027 -1.353", "H -1.139 3.151 0.047", "H -1.030 -2.602 -2.444", "H 1.298 -2.364 -1.992", "H 0.157 -0.707 -3.271", "H 1.252 -1.153 0.554", "H 1.807 0.259 2.364"], "intermediate 2": ["O -0.314 -0.730 2.193", "Si -1.047 0.564 1.521", "O -2.229 0.180 0.457", "Ge 0.516 2.130 0.643", "Ge -0.671 -0.801 -2.311", "F -1.855 1.229 2.762", "O 1.415 -2.016 0.604", "H 0.346 -1.227 1.632", "H -1.892 -0.133 -0.440", "H -0.202 3.272 -0.102", "H 1.375 2.743 1.768", "H 1.455 1.417 -0.349", "H 0.683 -1.596 -1.956", "H 0.073 0.244 -3.265", "H -1.077 -1.802 -3.490", "H 1.122 -1.851 -0.317", "H 2.302 -1.623 0.650"], "saddle 3": ["O -0.433 -0.706 2.096", "Si -1.110 0.613 1.378", "O -2.025 0.313 0.103", "Ge 0.568 2.246 0.927", "Ge -0.703 -1.039 -2.349", "F -2.052 1.192 2.586", "O 1.538 -1.850 0.617", "H 0.283 -1.161 1.581", "H -1.481 -0.244 -0.927", "H -0.027 3.555 0.362", "H 1.408 2.621 2.169", "H 1.548 1.699 -0.137", "H 0.601 -1.872 -2.020", "H -0.147 -0.141 -3.514", "H -1.496 -2.121 -3.172", "H 1.223 -1.853 -0.307", "H 2.304 -1.254 0.608"], "the products' complex": ["O -2.254 -1.175 -0.187", "Si -1.659 -0.066 0.909", "O -0.521 -0.582 1.861", "Ge -1.129 1.972 -0.222", "Ge 1.650 -1.511 -1.382", "F -3.058 0.263 1.712", "O 1.801 0.668 1.994", "H -1.591 -1.638 -0.722", "H 0.917 0.194 1.926", "H -0.824 3.120 0.768", "H -2.278 2.467 -1.134", "H 0.118 1.820 -1.122", "H 1.487 -2.419 -0.152", "H 0.266 -1.168 -1.959", "H 2.482 -2.238 -2.454", "H 2.227 0.505 1.139", "H 2.368 -0.212 -0.976"]}, "run_times": ["search by a learned potential (OrbMol-v2) plus a model of solvation, 2 runs (13 to 17 atoms): 92 to 1,032 s each on 16 vCPUs (Intel Xeon).", "convergence of saddles, with the descents to their ends, by B3LYP-D4 in C-PCM water, in PySCF, 3 runs (17 atoms): 402 to 596 s each on 8 vCPUs (AMD EPYC, Intel Xeon).", "relaxation of the lowest candidates by B3LYP-D4 in C-PCM water, in PySCF, 4 runs (17 atoms): 144 to 508 s each on 8 vCPUs (AMD EPYC).", "vibrations by B3LYP-D4 in C-PCM water, in PySCF, 8 runs (13 to 17 atoms): 135 to 342 s each on 16 vCPUs (AMD EPYC, Intel Xeon).", "relaxation of the lowest candidates by B3LYP-D4 in C-PCM water, in PySCF, 5 runs (2 to 13 atoms): 12 to 197 s each on 4 vCPUs (AMD EPYC, Intel Xeon).", "search by a learned potential (OrbMol-v2) plus a model of solvation, 4 runs (2 to 10 atoms): 11 to 236 s each on 4 vCPUs (AMD EPYC).", "vibrations by B3LYP-D4 in C-PCM water, in PySCF, 4 runs (2 to 10 atoms): 7 to 152 s each on 4 vCPUs (AMD EPYC, Intel Xeon).", "def2-TZVPD single points in PySCF, in four functionals in SMD water, and in ωB97M-V also in C-PCM and a vacuum, 12 runs (2 to 17 atoms): 11 to 389 s each on 4 vCPUs (AMD EPYC)."]}